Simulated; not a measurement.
{"formula": "K3Ca2OsO6", "space_group": "C2/m", "property": "altermagnetism and spin splitting", "method": {"name": "r²SCAN", "program": "dft", "known_error": "Its classing of a given order agreed with a second analysis for all 137 antiferromagnets in our tests, so it is as sure as the calculated order and structure."}, "notes": ["These values belong to the calculated collinear order, which may well not be the real one, and another order would have others.", "The values leave out spin–orbit coupling.", "The remaining notes are on the crystal's structure and ground state.", "With spin–orbit coupling a gap in r²SCAN is usually too narrow, so it needn't be nearer the real one than the gap without.", "The magnetic orders were compared without spin–orbit coupling, which is strong on Os, and can change which is lowest.", "r²SCAN can choose the wrong magnetic order, or give one to a crystal that really has none."], "caution": "The crystal's structure or ground state is in some doubt; see the notes after the results.", "values": {"is_altermagnet": false, "largest_spin_moment_within_a_sphere_μB": 1.45}, "structure": {"cell": {"a": 5.797, "b": 10.031, "c": 6.369, "beta": 107.77}, "sites": [["K", "2a", 0, 0, 0], ["K", "4g", 0, 0.331, 0], ["Ca", "4h", 0, 0.1665, 0.5], ["Os", "2d", 0, 0.5, 0.5], ["O", "4i", 0.2734, 0, 0.685], ["O", "8j", 0.2064, 0.3553, 0.6843]], "relaxed_in": "r²SCAN", "starting_structure": "a calculated one from the Alexandria database"}, "ground_state": {"method": "r²SCAN", "program": "dft", "energy_above_hull_meV_per_atom": 0, "magnetic_order": "antiferromagnetic"}, "notes_on_the_results": {"notes": ["In the calculated order, spins are opposed in 2/3 of the Os–Os pairs at 5.79 Å and in all at 6.37 Å. The real crystal's pattern can be another.", "It isn't an altermagnet, since a translation takes one spin's atoms to the other's, which makes the two spins' bands the same at every k-point. None of the orders that were searched is one.", "The remaining notes are on the crystal's structure and ground state.", "Without a U, the gap in r²SCAN of a compound with moments on an open d shell can be several times too narrow."]}}